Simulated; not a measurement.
{"formula": "AlV2O4", "space_group": "I4_1/amd", "property": "shifts of the vibrations at Γ with pressure", "method": {"name": "harmonic modes at Γ, from force constants by displacements in r²SCAN+U, in cells with 2% less and more volume, with the shape and atoms relaxed, in the same magnetic order", "program": "The DFT code, with our own scripts for the modes and their slopes", "known_error": "In our only test on a metal, Sb, the slope was nearly twice the measured one, while in 14 insulators without moments, half of 62 measured slopes, all under 10 cm⁻¹ per GPa, were met within 0.4."}, "notes": ["A Grüneisen parameter is −d ln ν/d ln V, and a slope is that times the frequency over the bulk modulus, both at zero pressure and 0 K.", "A line whose frequency is imaginary or zero is given no shift.", "A negative frequency is an imaginary one.", "The k-points can move a metal's low modes far: in our tests a denser mesh raised one by half in one metal, and made a large imaginary one real in another.", "Wavevectors q are in the reciprocal axes of the conventional cell.", "The remaining notes are on the crystal's structure and ground state.", "r²SCAN+U can choose the wrong magnetic order, or give one to a crystal that really has none."], "caution": "Some of these results are doubtful; see the notes after them.", "values": {"highest_mode_slope_cm-1_per_GPa": null, "highest_mode_gruneisen_parameter": null, "least_gruneisen_parameter_of_modes_from_50_cm-1": null, "modes": [{"frequency_cm-1": -254, "symmetry": "A2u", "allowed_in": "infrared", "gruneisen_parameter": null, "slope_cm-1_per_GPa": null, "kinetic_energy_and_motion": "V 78%, O 17%"}, {"frequency_cm-1": -187, "symmetry": "B2u", "allowed_in": "neither Raman nor infrared", "gruneisen_parameter": null, "slope_cm-1_per_GPa": null, "kinetic_energy_and_motion": "V 91%"}, {"frequency_cm-1": 201, "symmetry": "B1u", "allowed_in": "neither Raman nor infrared", "gruneisen_parameter": null, "slope_cm-1_per_GPa": null, "kinetic_energy_and_motion": "V 82%, O 18%"}, {"frequency_cm-1": 209, "symmetry": "Eu", "allowed_in": "infrared", "gruneisen_parameter": null, "slope_cm-1_per_GPa": null, "kinetic_energy_and_motion": "V 70%, O 19%"}, {"frequency_cm-1": 218, "symmetry": "Eu", "allowed_in": "infrared", "gruneisen_parameter": null, "slope_cm-1_per_GPa": null, "kinetic_energy_and_motion": "V 76%, O 21%"}, {"frequency_cm-1": 270, "symmetry": "A1u", "allowed_in": "neither Raman nor infrared", "gruneisen_parameter": null, "slope_cm-1_per_GPa": null, "kinetic_energy_and_motion": "V 96%"}, {"frequency_cm-1": 275, "symmetry": "Eg", "allowed_in": "Raman", "gruneisen_parameter": null, "slope_cm-1_per_GPa": null, "kinetic_energy_and_motion": "O 68%, Al 32%; shifts AlO₄ groups"}, {"frequency_cm-1": 288, "symmetry": "B2u", "allowed_in": "neither Raman nor infrared", "gruneisen_parameter": null, "slope_cm-1_per_GPa": null, "kinetic_energy_and_motion": "V 97%"}, {"frequency_cm-1": 319, "symmetry": "B1g", "allowed_in": "Raman", "gruneisen_parameter": null, "slope_cm-1_per_GPa": null, "kinetic_energy_and_motion": "Al 54%, O 46%; shifts AlO₄ groups"}, {"frequency_cm-1": 378, "symmetry": "Eg", "allowed_in": "Raman", "gruneisen_parameter": null, "slope_cm-1_per_GPa": null, "kinetic_energy_and_motion": "O 87%; turns AlO₄ groups"}, {"frequency_cm-1": 381, "symmetry": "A2g", "allowed_in": "neither Raman nor infrared", "gruneisen_parameter": null, "slope_cm-1_per_GPa": null, "kinetic_energy_and_motion": "O 100%; turns AlO₄ groups"}, {"frequency_cm-1": 397, "symmetry": "B2g", "allowed_in": "Raman", "gruneisen_parameter": null, "slope_cm-1_per_GPa": null, "kinetic_energy_and_motion": "O 100%; bends AlO₄ groups"}, {"frequency_cm-1": 408, "symmetry": "A1g", "allowed_in": "Raman", "gruneisen_parameter": null, "slope_cm-1_per_GPa": null, "kinetic_energy_and_motion": "O 100%; bends AlO₄ groups"}, {"frequency_cm-1": 428, "symmetry": "A2u", "allowed_in": "infrared", "gruneisen_parameter": null, "slope_cm-1_per_GPa": null, "kinetic_energy_and_motion": "V 45%, Al 32%, O 23%; stretches V–O"}, {"frequency_cm-1": 429, "symmetry": "Eu", "allowed_in": "infrared", "gruneisen_parameter": null, "slope_cm-1_per_GPa": null, "kinetic_energy_and_motion": "O 68%, V 29%; stretches V–O"}, {"frequency_cm-1": 443, "symmetry": "Eg", "allowed_in": "Raman", "gruneisen_parameter": null, "slope_cm-1_per_GPa": null, "kinetic_energy_and_motion": "O 80%, Al 20%; bends AlO₄ groups"}, {"frequency_cm-1": 450, "symmetry": "B1u", "allowed_in": "neither Raman nor infrared", "gruneisen_parameter": null, "slope_cm-1_per_GPa": null, "kinetic_energy_and_motion": "O 82%, V 18%; turns AlO₄ groups"}, {"frequency_cm-1": 455, "symmetry": "Eu", "allowed_in": "infrared", "gruneisen_parameter": null, "slope_cm-1_per_GPa": null, "kinetic_energy_and_motion": "O 69%, V 30%; stretches V–O"}, {"frequency_cm-1": 474, "symmetry": "B2u", "allowed_in": "neither Raman nor infrared", "gruneisen_parameter": null, "slope_cm-1_per_GPa": null, "kinetic_energy_and_motion": "O 93%; bends AlO₄ groups"}, {"frequency_cm-1": 478, "symmetry": "Eu", "allowed_in": "infrared", "gruneisen_parameter": null, "slope_cm-1_per_GPa": null, "kinetic_energy_and_motion": "Al 46%, V 38%, O 16%"}, {"frequency_cm-1": 478, "symmetry": "A1u", "allowed_in": "neither Raman nor infrared", "gruneisen_parameter": null, "slope_cm-1_per_GPa": null, "kinetic_energy_and_motion": "O 96%; bends AlO₄ groups"}, {"frequency_cm-1": 492, "symmetry": "A2u", "allowed_in": "infrared", "gruneisen_parameter": null, "slope_cm-1_per_GPa": null, "kinetic_energy_and_motion": "O 54%, Al 27%, V 19%; bends AlO₄ groups"}, {"frequency_cm-1": 533, "symmetry": "B1g", "allowed_in": "Raman", "gruneisen_parameter": null, "slope_cm-1_per_GPa": null, "kinetic_energy_and_motion": "O 86%; bends AlO₄ groups"}, {"frequency_cm-1": 698, "symmetry": "B1g", "allowed_in": "Raman", "gruneisen_parameter": null, "slope_cm-1_per_GPa": null, "kinetic_energy_and_motion": "O 68%, Al 32%; stretches Al–O antisymmetrically"}, {"frequency_cm-1": 699, "symmetry": "Eg", "allowed_in": "Raman", "gruneisen_parameter": null, "slope_cm-1_per_GPa": null, "kinetic_energy_and_motion": "O 66%, Al 34%; stretches Al–O antisymmetrically"}, {"frequency_cm-1": 700, "symmetry": "Eu", "allowed_in": "infrared", "gruneisen_parameter": null, "slope_cm-1_per_GPa": null, "kinetic_energy_and_motion": "O 73%, Al 23%; stretches Al–O antisymmetrically"}, {"frequency_cm-1": 705, "symmetry": "A2u", "allowed_in": "infrared", "gruneisen_parameter": null, "slope_cm-1_per_GPa": null, "kinetic_energy_and_motion": "O 73%, Al 22%; stretches Al–O antisymmetrically"}, {"frequency_cm-1": 710, "symmetry": "B2u", "allowed_in": "neither Raman nor infrared", "gruneisen_parameter": null, "slope_cm-1_per_GPa": null, "kinetic_energy_and_motion": "O 94%; stretches Al–O symmetrically"}, {"frequency_cm-1": 759, "symmetry": "A1g", "allowed_in": "Raman", "gruneisen_parameter": null, "slope_cm-1_per_GPa": null, "kinetic_energy_and_motion": "O 100%; stretches Al–O symmetrically"}], "bulk_modulus_GPa": 215, "percent_change_of_axes_for_1_percent_of_volume": {"a": 0.33, "c": 0.35}}, "structure": {"origin_choice": 2, "cell": {"a": 5.807, "c": 8.381}, "sites": [["Al", "4a", 0, 0.75, 0.125], ["V", "8d", 0, 0, 0.5], ["O", "16h", 0, -0.0014, 0.2494]], "relaxed_in": "r²SCAN+U (U = 1 eV on V)", "starting_structure": "a calculated one from the Materials Project"}, "ground_state": {"method": "r²SCAN+U", "program": "dft", "energy_above_hull_meV_per_atom": 0, "magnetic_order": "antiferromagnetic"}, "notes_on_the_results": {"notes": ["In frozen waves, with the same functional and other k-points, the mode nearest to the one at 254i cm⁻¹ lies at 235i, so that frequency is doubtful.", "In frozen waves, with the same functional and other k-points, the mode nearest to the one at 187i cm⁻¹ lies at 158i, so that frequency is doubtful.", "If it's really a metal, free electrons largely hide the infrared lines.", "An imaginary frequency means that in r²SCAN+U the crystal would distort along that vibration. Moving the atoms along the vibration at 254i cm⁻¹ would lower the space group to I4_1md.", "No shift counts as a value, since the structure is unstable as calculated.", "Its harmonic spectrum, by frozen waves, has a mode of 275i cm⁻¹ at q = (1/2, 0, 1/2), so the crystal may distort at 0 K, and all of this is for the undistorted structure. r²SCAN can invent an imaginary mode in a magnetic metal: in our test it gave a stable ferromagnet (hcp Co) a large one, in two programs.", "The remaining notes are on the crystal's structure and ground state.", "The crystal comes out as a metal with its U, which suits insulators: a U favours moments, and an order of charges or orbitals that would open a gap can be missed."]}, "run_times": {"this_property": ["r²SCAN+U relaxation in a fixed cell, 5 runs (14 atoms, 7×7×7 k-mesh, spin-polarised): from 16 s (2 steps) to 31 s (3 steps) on 16 vCPUs (AMD EPYC), summing to 1.8 min.", "r²SCAN+U finite-difference Γ-point phonons with their ground state, 3 runs (14 atoms, 600 k-points, spin-polarised): 14 to 16 min each on 16 vCPUs (AMD EPYC), summing to 45 min.", "Together these used 13 vCPU-hours."]}}